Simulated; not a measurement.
{"material": "amorphous SiO₂/largely crystalline HfO₂ with an oxide layer of 50% Ca and 50% Sn", "family": "dipole layers between amorphous silica and largely crystalline hafnia", "design": {"dopant": "Sn", "codopant": "Ca", "share": 50}, "added_cations_1e14_per_cm2": {"Ca": 3.63, "Sn": 3.63}, "method": "Learned potentials made this structure. NEP89 quenched the two films, and PET-MAD relaxed them, and then, with every mass set to 25 u, melted the middle of the stack at 5000 K, held it at 3200 K for 4.5 ps, cooled it to 1400 K in 9 ps and then to 100 K, and relaxed it. r²SCAN at 500 eV (PAW, Γ point, dipole correction) then relaxed it for up to 12 steps, towards 0.12 eV/Å. Atoms tagged 0 stayed where the potentials put them, and those tagged 2 moved as one body. The undoped stacks' and crystalline oxides' values were calculated beforehand in the DFT code, with the same PAW files. A threshold shift is the vacuum step of a blank, which is the same stack with a layer of HfO₂, less this stack's.", "check_against_measurements": "This method missed its check: for six elements, differences between mean shifts were 0.32 V off, where 0.25 was allowed and predicting no change gives 0.44. That supports a large change's direction, and not its size. The other quantities are unchecked. No measured shift was compared for Ca. No measured shift was compared for Sn.", "limits": "There is no silicon channel, gate metal or fixed charge, and the layer was put at the interface by hand. The potentials have no explicit long-range electrostatics. PET-MAD's energies favour large dipoles more than r²SCAN's do, so it probably exaggerates differences between layers. The slab's free faces can set its gap. The melt's height is fixed by an assumed volume for each oxide, which the added thickness mostly repeats.", "note": "This is one small glass. Its step scatters from glass to glass by 0.6 to 1.2 V, depending on the layer, so only the mean of many is a prediction. A state's shares are as the DFT code divides it among the atoms, and another division would give other shares.", "zero_of_the_shifts": "The blank only adds HfO₂ to HfO₂, which should shift nothing, yet its vacuum step lies 0.26 ± 0.05 V from that of the stack with no layer, for an unknown cause. So the zero of these shifts is unsure by about that much, and those from the blank were mostly more negative than the measured ones.", "threshold_shift_of_all_cells_V": {"mean": -0.522, "standard_error": 0.074, "cells": 123, "mean_from_the_stack_with_no_layer": -0.273}, "r2SCAN": {"vacuum_step_hafnia_less_silica_eV": -1.34, "slab_gap_eV": 2.731, "highest_filled_state_shares": {"O": 0.95, "Si": 0.03, "Hf": 0.01, "Sn": 0.0, "Ca": 0.01}, "lowest_empty_state_shares": {"O": 0.56, "Si": 0.01, "Hf": 0.07, "Sn": 0.33, "Ca": 0.02}, "threshold_shift_V": 0.566, "largest_force_left_eV_per_angstrom": 1.186, "dopants": {"Ca": {"effective_coordination_number": 4.88, "oxygen_bond_angstrom": 2.363, "share_of_its_oxygens_on_Si": 0.35, "share_of_its_oxygens_on_Hf": 0.71}, "Sn": {"effective_coordination_number": 4.57, "oxygen_bond_angstrom": 2.018, "share_of_its_oxygens_on_Si": 0.25, "share_of_its_oxygens_on_Hf": 0.75}}, "Si_O_Si_bridges": 44, "oxygens_on_one_Si": 8, "O_O_bonds": 0}, "structure_from_the_learned_potentials": {"cell_angstrom": [10.5, 10.5, 29.0], "elements": "O O O O O O Si O O O O Si O Si O O O O O O Si Si O O O Si O O Si Si O O Si O O O Si Si O O O Si O Si O Si O O O O O Si Si Si O O Si Si O Si O Si O Si O O O Si O O O Si O O O Hf O O O Hf Hf Hf O O O Hf Hf O O O O O O O O O O O Hf O O Hf O Hf O Hf O O Hf Hf O O Hf O O Hf Hf Hf O O O O O Hf Hf Hf O O O O O O Hf O O O Hf Hf O O Hf Hf O O Sn O O Ca Ca Sn O O O O Ca O O O O O Sn O Sn Ca", "tags": "10001101011011010100010001101011110100110100101110011000110110110010001012112222121121221212222111111221211221212112211222212111121221121112221211111111111111111111", "positions_angstrom": [[3.049, 3.989, 14.333], [0.661, 9.747, 8.169], [6.392, 0.08, 5.904], [7.056, 6.276, 7.794], [9.538, 2.121, 11.474], [6.649, 4.402, 9.721], [3.548, 4.322, 8.416], [5.612, 8.28, 13.031], [1.014, 5.761, 5.546], [1.354, 9.6, 10.752], [7.528, 6.158, 14.848], [2.032, 4.522, 5.845], [0.933, 5.605, 13.453], [6.783, 9.483, 9.94], [0.21, 8.219, 6.051], [8.41, 2.12, 9.348], [8.786, 9.761, 6.894], [3.4, 5.362, 9.615], [6.623, 9.384, 8.319], [3.448, 2.837, 9.063], [7.683, 5.137, 8.725], [0.225, 6.645, 12.392], [4.848, 4.446, 7.447], [6.923, 8.059, 5.969], [3.56, 4.6, 5.193], [10.377, 5.656, 9.495], [4.824, 4.122, 11.471], [0.083, 6.417, 7.958], [1.478, 10.475, 9.422], [8.781, 2.547, 7.919], [7.22, 8.11, 10.73], [3.065, 5.844, 12.261], [5.717, 8.1, 11.456], [5.04, 6.756, 10.912], [0.452, 0.403, 5.791], [1.393, 2.902, 12.039], [10.4, 6.648, 6.348], [6.131, 1.59, 6.472], [0.261, 4.047, 9.775], [3.125, 6.376, 14.899], [1.228, 3.154, 5.396], [1.417, 9.567, 12.408], [7.602, 1.926, 7.031], [0.953, 1.858, 6.357], [0.517, 6.431, 10.78], [5.069, 4.354, 5.84], [8.782, 5.791, 9.708], [5.284, 9.474, 10.613], [6.953, 2.512, 11.539], [2.431, 1.623, 6.967], [10.278, 2.245, 7.411], [0.505, 2.697, 10.754], [8.125, 1.665, 10.819], [3.51, 1.493, 8.159], [5.62, 2.829, 5.52], [5.017, 1.381, 7.625], [8.161, 5.406, 13.513], [6.427, 4.04, 11.302], [8.871, 6.285, 5.861], [4.062, 5.507, 11.082], [0.898, 1.469, 9.741], [7.275, 6.494, 6.202], [7.046, 5.083, 12.348], [2.523, 5.403, 13.72], [2.263, 4.556, 7.457], [8.531, 4.134, 7.787], [7.727, 0.125, 10.628], [10.399, 9.663, 6.724], [6.222, 5.468, 5.448], [3.064, 0.186, 8.968], [2.992, 9.6, 12.826], [7.186, 9.444, 6.783], [0.419, 10.047, 16.961], [4.021, 10.236, 23.794], [3.793, 6.695, 20.072], [8.895, 8.456, 19.708], [9.257, 2.59, 21.793], [7.517, 7.796, 23.749], [7.523, 10.239, 23.797], [5.768, 3.837, 23.377], [6.218, 10.344, 19.165], [7.52, 1.179, 22.272], [0.378, 9.114, 19.652], [6.42, 1.801, 18.034], [4.018, 2.543, 23.744], [0.675, 3.258, 17.033], [4.023, 6.423, 22.271], [9.27, 0.059, 21.983], [4.599, 6.34, 17.322], [4.017, 4.986, 23.802], [8.474, 8.976, 15.676], [2.263, 2.583, 21.792], [0.523, 4.983, 23.807], [9.265, 7.837, 21.791], [5.772, 0.06, 21.98], [7.526, 1.39, 20.221], [9.641, 1.809, 17.701], [0.395, 1.21, 20.182], [1.375, 0.22, 18.654], [7.126, 5.779, 17.627], [2.275, 4.479, 17.3], [5.772, 9.088, 23.369], [5.766, 2.587, 21.789], [7.346, 7.503, 16.323], [7.518, 4.988, 23.806], [5.701, 6.253, 19.118], [0.052, 3.914, 19.278], [0.513, 2.541, 23.747], [9.267, 3.838, 23.381], [5.978, 2.806, 19.682], [5.772, 5.308, 21.987], [4.692, 1.221, 20.001], [7.52, 6.426, 22.277], [4.846, 4.36, 19.312], [7.346, 9.319, 20.471], [2.274, 9.085, 23.37], [0.524, 6.42, 22.274], [5.692, 1.397, 16.155], [8.659, 3.995, 14.077], [2.279, 7.832, 21.785], [7.512, 2.545, 23.75], [4.027, 7.794, 23.742], [9.271, 5.311, 21.994], [1.951, 7.711, 19.623], [4.02, 1.174, 22.269], [9.109, 5.462, 18.769], [0.364, 6.487, 20.059], [7.652, 6.545, 20.105], [2.148, 7.446, 17.652], [0.528, 7.791, 23.741], [7.867, 3.882, 19.405], [2.272, 5.305, 21.984], [9.271, 9.09, 23.374], [2.943, 9.482, 18.913], [0.742, 8.121, 12.777], [0.521, 10.232, 23.8], [9.297, 2.378, 19.634], [4.08, 8.439, 17.317], [9.637, 4.668, 16.995], [2.268, 0.057, 21.981], [0.519, 1.173, 22.274], [2.269, 3.837, 23.377], [8.998, 7.41, 17.962], [5.773, 7.836, 21.785], [4.358, 9.217, 14.245], [0.706, 0.28, 13.166], [7.668, 1.341, 15.618], [9.876, 2.14, 13.723], [7.646, 4.036, 16.147], [8.969, 0.137, 16.658], [5.252, 3.411, 16.081], [1.955, 2.033, 18.144], [4.643, 0.682, 14.578], [9.174, 6.425, 12.766], [2.456, 3.817, 19.6], [5.047, 10.367, 17.325], [5.547, 8.312, 15.746], [5.77, 8.264, 18.568], [2.963, 9.098, 15.714], [8.107, 9.978, 18.297], [3.821, 4.864, 16.162], [0.834, 2.42, 15.318], [1.027, 8.112, 15.955], [2.497, 1.784, 13.75]]}, "structure_after_r2SCAN": {"cell_angstrom": [10.5, 10.5, 29.0], "elements": "O O O O O O Si O O O O Si O Si O O O O O O Si Si O O O Si O O Si Si O O Si O O O Si Si O O O Si O Si O Si O O O O O Si Si Si O O Si Si O Si O Si O Si O O O Si O O O Si O O O Hf O O O Hf Hf Hf O O O Hf Hf O O O O O O O O O O O Hf O O Hf O Hf O Hf O O Hf Hf O O Hf O O Hf Hf Hf O O O O O Hf Hf Hf O O O O O O Hf O O O Hf Hf O O Hf Hf O O Sn O O Ca Ca Sn O O O O Ca O O O O O Sn O Sn Ca", "tags": "10001101011011010100010001101011110100110100101110011000110110110010001012112222121121221212222111111221211221212112211222212111121221121112221211111111111111111111", "positions_angstrom": [[3.29, 4.276, 14.315], [0.661, 9.747, 8.169], [6.392, 0.08, 5.904], [7.056, 6.276, 7.794], [9.608, 2.092, 11.446], [6.634, 4.389, 9.706], [3.548, 4.322, 8.416], [5.867, 7.99, 12.912], [1.014, 5.761, 5.546], [1.402, 9.561, 10.739], [7.821, 6.139, 14.75], [2.032, 4.522, 5.845], [0.919, 5.339, 12.991], [6.873, 9.475, 9.917], [0.21, 8.219, 6.051], [8.42, 2.136, 9.358], [8.786, 9.761, 6.894], [3.352, 5.315, 9.666], [6.623, 9.384, 8.319], [3.448, 2.837, 9.063], [7.683, 5.137, 8.725], [0.28, 6.62, 12.19], [4.848, 4.446, 7.447], [6.923, 8.059, 5.969], [3.56, 4.6, 5.193], [10.392, 5.643, 9.434], [4.833, 4.129, 11.518], [0.083, 6.417, 7.958], [1.492, 10.447, 9.403], [8.781, 2.547, 7.919], [7.366, 8.054, 10.579], [3.241, 6.029, 12.354], [5.89, 7.954, 11.317], [5.139, 6.675, 10.736], [0.452, 0.403, 5.791], [1.49, 2.788, 11.984], [10.4, 6.648, 6.348], [6.131, 1.59, 6.472], [0.312, 4.05, 9.796], [2.204, 6.491, 14.877], [1.228, 3.154, 5.396], [1.637, 9.441, 12.355], [7.602, 1.926, 7.031], [0.953, 1.858, 6.357], [0.584, 6.546, 10.598], [5.069, 4.354, 5.84], [8.805, 5.732, 9.723], [5.406, 9.398, 10.653], [6.985, 2.519, 11.542], [2.431, 1.623, 6.967], [10.278, 2.245, 7.411], [0.565, 2.672, 10.7], [8.163, 1.669, 10.826], [3.51, 1.493, 8.159], [5.62, 2.829, 5.52], [5.017, 1.381, 7.625], [8.298, 5.4, 13.36], [6.437, 4.038, 11.284], [8.871, 6.285, 5.861], [4.089, 5.523, 11.089], [0.902, 1.438, 9.696], [7.275, 6.494, 6.202], [7.077, 5.097, 12.311], [2.4, 5.487, 13.638], [2.263, 4.556, 7.457], [8.531, 4.134, 7.787], [7.777, 0.121, 10.644], [10.399, 9.663, 6.724], [6.222, 5.468, 5.448], [3.064, 0.186, 8.968], [3.233, 9.336, 12.631], [7.186, 9.444, 6.783], [1.001, 9.843, 16.59], [4.399, 9.912, 23.517], [4.113, 6.351, 19.756], [9.37, 8.06, 19.535], [9.635, 2.265, 21.515], [7.895, 7.472, 23.471], [7.901, 9.914, 23.52], [6.146, 3.513, 23.099], [6.59, 10.095, 18.805], [7.898, 0.854, 21.994], [0.746, 8.859, 19.353], [6.924, 1.582, 17.69], [4.397, 2.219, 23.466], [1.052, 3.003, 16.897], [4.401, 6.099, 21.994], [9.648, -0.265, 21.706], [4.821, 6.166, 16.934], [4.396, 4.662, 23.525], [9.738, 8.289, 15.527], [2.641, 2.259, 21.514], [0.901, 4.659, 23.529], [9.643, 7.513, 21.514], [6.15, -0.264, 21.702], [7.908, 1.06, 19.893], [10.135, 1.326, 17.527], [0.786, 0.934, 19.93], [1.768, -0.012, 18.433], [7.409, 5.716, 17.374], [2.583, 4.28, 17.248], [6.151, 8.764, 23.092], [6.144, 2.262, 21.511], [7.824, 7.424, 16.296], [7.896, 4.664, 23.529], [6.048, 6.051, 18.907], [0.445, 3.603, 19.074], [0.891, 2.217, 23.47], [9.645, 3.514, 23.104], [6.377, 2.532, 19.384], [6.15, 4.983, 21.71], [5.146, 0.921, 19.642], [7.898, 6.102, 21.999], [5.277, 4.095, 18.883], [7.826, 9.074, 19.99], [2.652, 8.761, 23.092], [0.902, 6.096, 21.997], [6.165, 1.081, 15.868], [8.823, 3.972, 13.876], [2.657, 7.508, 21.507], [7.891, 2.221, 23.472], [4.405, 7.47, 23.465], [9.65, 4.987, 21.717], [2.314, 7.423, 19.341], [4.398, 0.85, 21.992], [9.535, 5.109, 18.623], [0.709, 6.203, 19.795], [8.006, 6.24, 19.851], [2.278, 7.329, 17.353], [0.907, 7.467, 23.464], [8.244, 3.59, 19.185], [2.65, 4.981, 21.707], [9.649, 8.766, 23.097], [3.328, 9.212, 18.673], [0.877, 8.016, 12.785], [0.899, 9.908, 23.523], [9.665, 2.051, 19.412], [4.422, 8.279, 17.033], [9.894, 4.262, 16.837], [2.646, -0.267, 21.703], [0.897, 0.849, 21.996], [2.647, 3.513, 23.1], [9.494, 7.033, 17.791], [6.151, 7.512, 21.507], [4.684, 9.097, 13.987], [1.054, 0.151, 13.237], [8.178, 0.87, 15.223], [10.187, 2.213, 13.589], [7.855, 4.013, 15.923], [9.515, -0.194, 16.27], [5.55, 3.076, 15.812], [2.385, 1.776, 17.932], [4.989, 0.538, 14.296], [9.23, 6.46, 12.56], [2.833, 3.558, 19.482], [5.314, 10.225, 17.052], [6.023, 8.29, 15.557], [6.02, 8.028, 18.338], [3.263, 8.821, 15.417], [8.236, 9.384, 17.48], [4.162, 4.488, 16.142], [1.257, 2.363, 15.122], [1.33, 7.989, 15.728], [2.817, 1.763, 13.518]]}, "run_times": ["melt and quench of 2 cells with the learned potential PET-MAD, 64 runs (164 atoms): 2,916 to 5,098 s each on 4 vCPUs (AMD EPYC, Intel Xeon).", "r²SCAN relaxation, 128 runs (164 atoms): 119 to 1,020 s each on 16 vCPUs (AMD EPYC, Intel Xeon).", "HSE06 single point, 2 runs (164 atoms): 821 to 843 s each on 16 vCPUs (Intel Xeon)."]}